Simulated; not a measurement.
{"material": "amorphous Si₆₈Nb₂₇La₅ oxide", "nominal_atomic_percent": {"La": 1.61, "Nb": 8.68, "O": 67.85, "Si": 21.86}, "how_its_cells_were_made": "The learned potential PET-MAD-S 1.6 cooled 6 melts of about 98 atoms (starting temperature 4100 to 4500 K) at 90 to 99 K/ps, with its pressure corrected to DFT's, to 45% of their starting temperature, and then to 300 K in a few ps. VASP, in r²SCAN+rVV10 without spin, then relaxed each glass's atoms and volume at 0 K. Springs kept the hot anions from pairing. So fast a quench leaves more disorder than a real glass has, and the composition may really crystallise or unmix.", "cell": "Number 3 of 6. One cell's values scatter about the glass's.", "atoms_in_the_cell": {"La": 1, "Nb": 9, "O": 68, "Si": 22}, "structure": {"method": "A learned potential's quench, last relaxed in r²SCAN+rVV10 by our DFT code.", "cubic_cell_side_angstrom": 11.896, "positions_angstrom": {"La": [[10.29, 11.76, 4.89]], "Nb": [[7.57, 9.25, 4.09], [11.77, 7.21, 10.58], [6.76, 0.61, 5.55], [0.94, 0.49, 7.24], [9.33, 8.35, 0.91], [10.36, 5.04, 1.53], [2.67, 8.72, 0.59], [0.39, 2.68, 10.05], [3.61, 2.48, 6.01]], "O": [[11.52, 1.36, 6.47], [6.47, 7.81, 4.77], [8.32, 1.38, 5.71], [1.64, 4.31, 4.08], [7.32, 11.32, 10.14], [8.45, 5.12, 7.93], [5.49, 8.74, 7.82], [6.47, 6.56, 8.99], [3.66, 7.74, 1.57], [5.37, 1.83, 6.23], [2.48, 9.09, 4.72], [11.77, 10.86, 7.86], [10.22, 8.74, 7.52], [6.32, 3.92, 8.79], [8.38, 9.57, 11.69], [3.12, 4.32, 6.3], [7.97, 10.95, 4.73], [11.56, 10.45, 3.53], [4.91, 11.02, 8.97], [11.51, 5.78, 0.29], [3.73, 10.31, 6.72], [1.98, 1.9, 4.97], [3.77, 11.34, 4.28], [10.22, 1.2, 3.19], [3.93, 2.94, 4.11], [1.54, 9.77, 1.68], [11.1, 3.29, 1.75], [7.68, 8.87, 9.28], [1.54, 7.6, 11.4], [10.05, 7.64, 11.05], [6.23, 1.39, 8.97], [3.75, 10.1, 11.68], [8.11, 5.86, 4.79], [6.21, 5.56, 6.57], [7.86, 2.61, 10.61], [10.32, 5.24, 3.5], [5.91, 9.98, 3.43], [11.01, 8.95, 1.4], [6.3, 11.04, 6.75], [0.12, 8.42, 5.76], [0.1, 0.92, 1.17], [8.5, 2.58, 8.05], [0.66, 1.13, 9.21], [9.37, 8.77, 5.0], [9.11, 6.61, 1.44], [5.07, 0.44, 11.19], [1.54, 11.28, 5.8], [2.07, 2.37, 2.23], [4.62, 11.6, 1.78], [2.65, 1.49, 7.34], [9.43, 1.58, 0.67], [10.51, 2.87, 10.61], [9.76, 10.41, 9.53], [1.39, 2.66, 11.6], [2.61, 0.51, 0.37], [1.24, 3.99, 8.99], [10.79, 3.88, 8.14], [11.8, 6.17, 8.99], [10.33, 6.49, 5.93], [0.0, 8.85, 9.59], [2.06, 6.62, 5.17], [9.6, 3.98, 5.84], [0.66, 5.0, 6.57], [9.02, 4.19, 0.45], [0.63, 7.93, 3.27], [6.03, 0.66, 3.79], [7.71, 7.59, 6.96], [8.33, 9.03, 2.43]], "Si": [[8.31, 10.05, 10.16], [7.25, 2.62, 9.11], [6.82, 5.28, 8.08], [0.22, 9.36, 2.55], [7.08, 6.67, 5.74], [2.35, 2.87, 3.72], [9.64, 5.37, 4.96], [2.89, 10.5, 5.36], [5.88, 0.08, 9.84], [10.43, 8.11, 6.03], [5.11, 10.28, 7.54], [10.92, 9.72, 8.62], [6.84, 7.98, 8.28], [5.06, 11.35, 3.29], [10.66, 1.7, 1.76], [1.89, 5.06, 5.5], [1.31, 7.98, 4.75], [4.02, 11.62, 0.29], [0.19, 4.85, 8.08], [9.32, 3.84, 7.43], [9.16, 2.79, 11.54], [1.56, 1.57, 0.93]]}}, "density": {"method": "The volume that VASP's r²SCAN+rVV10 gave after the learned potential's quench.", "known_error": "It was 4% from the measured density (root mean square) in 45 oxide glasses and dense films.", "caution": "Some of these results are doubtful; see the notes after them.", "g_per_cm3": 2.64, "notes_on_the_results": {"caution": ["In this cell, 10% of the volume lies over 2.2 Å from any atom, where another cell of this glass has 2%. Such holes can put the density, the conductivity and the dielectric constants far under a dense film's."]}}, "thermal_conductivity": {"method": "Calculated by the harmonic theory of Allen and Feldman, in r²SCAN+rVV10 without spin, by our plane-wave PAW DFT code. That relaxed the cell's atoms again at its volume, to 0.003 eV/Å, and found its force constants by perturbation theory, at 500 eV and Γ. They were interpolated to 4×4×4 wavevectors, with the long-ranged forces of the Born charges. A mode's diffusivity sums its couplings to the others by the heat flux, and we gave that sum's delta function a Gaussian's standard deviation of 1.3 meV, which is four spacings of the lower half of the modes. The modes have Bose–Einstein statistics, and the structure is frozen at every temperature. Anharmonicity, the long free paths of sound waves, any electrons' heat and a film's interfaces are left out.", "known_error": "It usually reads low, and it failed its check on films. For about 55 bulk oxide glasses at room temperature, it gave a median 0.8 of the measured value, and 0.65 to 1.1 for eight in ten. About a quarter of those were measured as diffusivities, which we multiplied by our own heat capacities. For 19 oxide and nitride films the median was 0.8 too, but that range was 0.5 to 1.6, and it predicted the changes between one laboratory's films no better than assuming none. In–Zn and In–Ga–Zn oxides read 0.45 to 0.75, and no oxide of Hf or Zr could be checked. Other temperatures are nearly unchecked, and the cold values can be much lower still, as Si₃N₄'s was at 100 K.", "cautions": ["Some of these results are doubtful; see the notes after them."], "at_300_k_w_per_m_k": 0.629, "along_x_y_and_z_at_300_k_w_per_m_k": [0.556, 0.651, 0.679], "by_temperature_w_per_m_k": {"100 K": 0.351, "150 K": 0.46, "200 K": 0.534, "250 K": 0.587, "300 K": 0.629, "400 K": 0.687, "500 K": 0.724, "600 K": 0.748}, "notes_on_the_results": {"cautions": ["In this cell, some interpolated modes away from Γ are imaginary, and are left out."]}}, "dielectric_response": {"method": "Perturbation theory in r²SCAN+rVV10 by our DFT code, on a shifted 2×2×2 mesh, with the ions' part from the harmonic modes at Γ. One soft mode can dominate that part in a cell.", "known_error": "These weren't themselves checked against measurements. In 356 oxide cells both constants were a median 2% above those of a method in VASP, whose static constant erred by about 25% against measured oxides. That one was 1.6 to 1.8 times too high for five of nine films with much La or Zr, and only 0.4 to 0.6 of the four highest measured constants, those of Nb₂O₅, SrTa₂O₆, LaLuO₃ and a bismuth borate.", "electronic_dielectric_constant": 2.52, "static_dielectric_constant": 6.02, "mean_born_charges_e": {"La": 3.99, "Nb": 4.83, "O": -1.79, "Si": 3.39}}, "run_times": ["r²SCAN+rVV10 relaxation, perturbation theory with a field and Allen–Feldman sums in our DFT code (100 atoms): 1,292 s on 16 vCPUs (AMD EPYC)."]}